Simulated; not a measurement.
{"formula": "Y3Ru3Ga", "space_group": "Cmcm", "property": "optical response and colour of a metal", "method": {"name": "r²SCAN", "program": "dft", "known_error": "In our tests on 21 metals, its reflectance near 633 nm missed the measured one by 4 percentage points in the median, but by 19 to 28 in copper, TiN and AuAl₂, and in an earlier test by 38 in VN."}, "notes": ["The spectrum is that of independent particles, without local fields or spin–orbit coupling. The free electrons' damping isn't calculated, but taken as 0.1 eV. The transitions between bands are smeared by 0.1 eV, and their lifetimes, which would smooth peaks and dips, are left out.", "A reflectance is a flat surface's at normal incidence, and the colour is that of its mirror reflection in daylight. They and ε are means over polarisations. The film is free-standing and has that mean ε, and the sunlight is AM1.5G. The sphere is far smaller than the wavelength, and a value for a range is a mean over photon energy.", "The lowest plasmon is taken as the first energy at which ε₁ rises through zero with an ε₂ under 2, or under 5 if that zero is sharp. The strongest peak of energy loss can lie far higher. Over 8 eV ε₁ often grazes zero, so the plasmon can be many eV wide, and another zero could have counted. Its energy hasn't been tested against measurement."], "values": {"unscreened_plasma_energy_of_free_electrons_eV": 2.67, "least_unscreened_plasma_energy_over_polarisations_eV": 2.41, "polarisation_of_plasmon_and_onset": "along c", "lowest_plasmon_eV": 13.91, "interband_onset_eV": null, "reflectance_percent": {"450 nm": 54, "550 nm": 54, "633 nm": 58, "650 nm": 58}, "permittivity_at_633_nm": {"ε1": -1.2, "ε2": 24}, "interband_ε2": {"0.5 eV": 46, "0.75 eV": 41, "1 eV": 38, "1.25 eV": 39, "1.5 eV": 29, "2 eV": 23, "3 eV": 16, "5 eV": 7.0}, "plasmonic_quality_−ε1/ε2_at_633_nm": 0.05, "colour_CIELAB": {"L*": 79, "a*": 3, "b*": 1, "C*": 3}, "sunlight_absorbed_by_an_opaque_piece_percent": 42, "daylight_through_a_10_nm_film_percent": 22, "width_of_hyperbolic_range_eV": 0.0, "absorption_of_a_small_sphere_in_water_um2_per_um3": {"400 to 700 nm": 14, "700 to 1350 nm": 4.3}, "mean_interband_ε2_from_800_to_2500_nm": 38}, "structure": {"cell": {"a": 4.216, "b": 10.301, "c": 13.307}, "sites": [["Y", "4c", 0, 0.0077, 0.25], ["Y", "8f", 0, 0.2973, 0.1046], ["Ru", "4c", 0, 0.7102, 0.25], ["Ru", "8f", 0, 0.4152, 0.594], ["Ga", "4a", 0, 0, 0]], "relaxed_in": "r²SCAN", "starting_structure": "a calculated one from the Alexandria database"}, "ground_state": {"method": "r²SCAN", "program": "dft", "energy_above_hull_meV_per_atom": 15, "magnetic_order": "none"}, "notes_on_the_results": {"notes": ["The free electrons' plasma energy is 2.67 eV (2.8 along a, 2.4 along b and 2.8 along c). The plasmon is given for light polarised along c, where the crystal conducts best. That polarisation's ε₁ first rises through zero at 0.55 eV, but with an ε₂ of 52 that is too damped to count as a plasmon. The lowest zero that is sharp, or has little loss, is the plasmon at 13.91 eV.", "For light polarised along c, the ε₂ of the transitions between bands is already over 1 at 0.3 eV, the lowest energy that is looked at, so no onset is given. A clear window, in which it stays under 1 just above the plasmon, is looked for only where the plasmon lies under 5 eV.", "At 633 nm, by axis, ε is −4.5 + 22i along a, 3.0 + 23i along b and −2.1 + 27i along c. Depending on the polarisation, it reflects 59% along a, 54% along b and 60% along c, a contrast of 6 points.", "The absorption of a small sphere of it in water has no strong, clear peak between 0.5 and 5 eV, but rises to 75 μm² per μm³ by 5 eV. The sphere's plasmon needs ε₁ near −3.5 and a small ε₂.", "From 1.18 eV to 2.80 eV, ε₁ is negative for one polarisation and positive for another, and that is the widest of several such stretches. But to count as hyperbolic it has to be larger in size than ε₂ in both, and no such range is 0.05 eV wide. Within that stretch it comes nearest at 1.32 eV, where ε is −8.5 + 36i along a, 8.7 + 38i along b and 1.8 + 37i along c."]}, "run_times": {"this_property": ["r²SCAN single point with independent-particle optics (14 atoms, 240 k-points, 120-point k-mesh for the optics, 239 bands, k·p interpolation between the k-points): 3.7 min on 4 vCPUs (AMD EPYC)."]}}